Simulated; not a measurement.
{"material": "amorphous SiO₂/largely crystalline HfO₂ with an oxide layer of 50% La and 50% Sr", "family": "dipole layers between amorphous silica and largely crystalline hafnia", "design": {"dopant": "La", "codopant": "Sr", "share": 50}, "added_cations_1e14_per_cm2": {"La": 3.63, "Sr": 3.63}, "method": "Learned potentials made this structure. NEP89 quenched the two films, and PET-MAD relaxed them, and then, with every mass set to 25 u, melted the middle of the stack at 5000 K, held it at 3200 K for 4.5 ps, cooled it to 1400 K in 9 ps and then to 100 K, and relaxed it. r²SCAN at 500 eV (PAW, Γ point, dipole correction) then relaxed it for up to 12 steps, towards 0.12 eV/Å. Atoms tagged 0 stayed where the potentials put them, and those tagged 2 moved as one body. The undoped stacks' and crystalline oxides' values were calculated beforehand in the DFT code, with the same PAW files. A threshold shift is the vacuum step of a blank, which is the same stack with a layer of HfO₂, less this stack's.", "check_against_measurements": "This method missed its check: for six elements, differences between mean shifts were 0.32 V off, where 0.25 was allowed and predicting no change gives 0.44. That supports a large change's direction, and not its size. The other quantities are unchecked. Measured with Sr alone, in other stacks: the most negative of five caps of unknown dose (Kirsch et al., Applied Physics Letters, 2008), whose shifts were 0.25 to 0.6 V in size (Sivasubramani et al., VLSI Symposium 2007).", "limits": "There is no silicon channel, gate metal or fixed charge, and the layer was put at the interface by hand. The potentials have no explicit long-range electrostatics. PET-MAD's energies favour large dipoles more than r²SCAN's do, so it probably exaggerates differences between layers. The slab's free faces can set its gap. The melt's height is fixed by an assumed volume for each oxide, which the added thickness mostly repeats.", "note": "This is one small glass. Its step scatters from glass to glass by 0.6 to 1.2 V, depending on the layer, so only the mean of many is a prediction. A state's shares are as the DFT code divides it among the atoms, and another division would give other shares.", "zero_of_the_shifts": "The blank only adds HfO₂ to HfO₂, which should shift nothing, yet its vacuum step lies 0.26 ± 0.05 V from that of the stack with no layer, for an unknown cause. So the zero of these shifts is unsure by about that much, and those from the blank were mostly more negative than the measured ones.", "threshold_shift_of_all_cells_V": {"mean": -0.976, "standard_error": 0.083, "cells": 127, "mean_from_the_stack_with_no_layer": -0.716}, "r2SCAN": {"vacuum_step_hafnia_less_silica_eV": -0.819, "slab_gap_eV": 4.007, "highest_filled_state_shares": {"O": 0.95, "Si": 0.03, "Hf": 0.01, "Sr": 0.0, "La": 0.01}, "lowest_empty_state_shares": {"O": 0.41, "Si": 0.0, "Hf": 0.57, "Sr": 0.0, "La": 0.01}, "threshold_shift_V": -0.773, "largest_force_left_eV_per_angstrom": 0.094, "dopants": {"La": {"effective_coordination_number": 5.8, "oxygen_bond_angstrom": 2.444, "share_of_its_oxygens_on_Si": 0.33, "share_of_its_oxygens_on_Hf": 0.71}, "Sr": {"effective_coordination_number": 5.15, "oxygen_bond_angstrom": 2.543, "share_of_its_oxygens_on_Si": 0.63, "share_of_its_oxygens_on_Hf": 0.53}}, "Si_O_Si_bridges": 42, "oxygens_on_one_Si": 12, "O_O_bonds": 0}, "structure_from_the_learned_potentials": {"cell_angstrom": [10.5, 10.5, 29.0], "elements": "O O O Si O O Si O O Si Si Si O O Si Si O Si O Si O Si Si Si O O Si O Si O O O Si Si O O Si O O Si O O Si O O O O O O O O O O Si O Si Si O O Si O O O O O O O O Si O O O O O O O Hf Hf Hf Hf Hf Hf O Hf O Hf O O O O Hf O Hf O O O Hf O O Hf O O O O O O Hf Hf O O O O Hf Hf O O O O O O O O O O Hf O O O O O Hf Hf Hf Hf O Hf O Hf O O O O O Hf Sr Sr O O O O Sr O O O O La La O La O La Sr", "tags": "100100001000001110111101111100100010100001000010111100110001100001110101211222212111111212221122221122111111212121212111212221212211222212121221111111111111111111", "positions_angstrom": [[1.818, 5.763, 11.141], [1.394, 6.51, 7.442], [8.62, 4.161, 5.184], [0.699, 6.947, 11.157], [8.257, 10.079, 8.724], [5.277, 7.773, 5.656], [3.845, 8.242, 6.224], [9.301, 0.424, 6.622], [5.444, 8.147, 10.249], [4.896, 7.31, 8.935], [1.675, 0.043, 8.81], [8.517, 4.153, 8.312], [9.757, 8.275, 7.356], [2.667, 0.768, 7.773], [8.278, 9.581, 10.272], [6.608, 2.621, 13.03], [7.306, 3.708, 12.026], [6.628, 7.547, 6.51], [0.834, 0.009, 13.026], [0.8, 9.883, 11.545], [4.095, 2.039, 9.97], [6.715, 7.304, 11.056], [4.367, 3.67, 6.227], [3.437, 5.872, 11.218], [9.76, 9.887, 10.965], [5.237, 2.089, 12.249], [7.023, 4.27, 10.554], [10.194, 6.675, 12.393], [2.022, 5.938, 6.059], [6.277, 7.185, 8.077], [8.046, 7.951, 10.357], [3.202, 4.806, 6.092], [3.911, 0.792, 6.762], [8.727, 9.536, 7.274], [6.35, 3.06, 9.645], [3.847, 7.892, 7.828], [10.194, 6.227, 14.008], [3.892, 2.138, 5.804], [4.679, 3.568, 7.816], [0.535, 7.675, 8.162], [0.061, 2.708, 6.353], [3.935, 6.235, 9.694], [7.195, 4.681, 5.855], [7.486, 8.92, 6.442], [1.434, 8.998, 8.406], [0.747, 5.16, 5.342], [6.754, 7.448, 12.624], [3.81, 9.864, 5.981], [0.116, 7.092, 9.636], [7.106, 10.252, 11.13], [3.745, 6.965, 12.394], [1.401, 8.373, 11.514], [7.202, 4.192, 7.392], [10.064, 4.243, 6.004], [6.358, 5.754, 10.638], [3.773, 7.921, 13.784], [5.148, 2.332, 8.745], [7.341, 6.294, 5.793], [0.371, 0.977, 8.609], [3.922, 2.779, 11.492], [1.894, 0.064, 10.437], [2.702, 7.331, 5.47], [9.688, 4.899, 7.455], [8.979, 2.593, 8.429], [5.714, 4.137, 5.377], [4.372, 7.012, 15.002], [2.598, 2.255, 12.11], [8.411, 4.672, 9.81], [9.943, 1.676, 7.477], [7.577, 1.464, 13.492], [5.21, 1.019, 7.758], [4.079, 4.4, 11.508], [10.009, 0.742, 23.816], [10.328, 9.671, 17.107], [6.39, 9.688, 20.198], [1.26, 3.135, 21.8], [3.012, 4.552, 22.281], [1.26, 1.889, 23.388], [8.266, 7.134, 23.391], [5.228, 2.597, 15.99], [6.512, 4.553, 22.28], [8.324, 9.25, 19.549], [8.712, 5.698, 14.287], [8.811, 5.422, 18.776], [8.39, 6.274, 17.036], [0.846, 9.838, 15.073], [4.722, 9.238, 13.499], [8.271, 8.383, 21.808], [8.677, 0.77, 19.124], [1.262, 5.662, 22.0], [10.013, 9.798, 22.294], [1.263, 8.384, 21.808], [1.237, 3.687, 19.308], [10.405, 9.462, 20.031], [10.016, 8.43, 23.77], [3.011, 8.432, 23.764], [8.261, 1.887, 23.386], [3.009, 3.185, 23.756], [6.175, 2.066, 19.588], [8.096, 2.599, 19.747], [10.01, 3.183, 23.761], [4.76, 0.414, 21.997], [1.634, 8.124, 18.239], [8.636, 3.34, 17.967], [4.696, 9.46, 18.301], [2.891, 7.001, 20.167], [4.497, 8.029, 19.734], [0.938, 7.321, 19.859], [4.763, 5.666, 21.993], [6.427, 1.029, 16.164], [6.509, 3.183, 23.752], [9.859, 3.994, 20.178], [3.009, 9.8, 22.29], [8.821, 8.134, 16.323], [3.016, 5.989, 23.809], [5.533, 4.341, 16.806], [8.263, 0.41, 22.002], [9.173, 7.28, 19.525], [1.972, 3.879, 17.408], [6.092, 3.466, 14.325], [3.011, 0.744, 23.812], [2.26, 10.378, 16.675], [1.259, 0.412, 22.003], [4.758, 3.14, 21.797], [6.511, 9.801, 22.289], [5.49, 6.646, 18.932], [6.513, 5.99, 23.808], [2.899, 4.234, 20.149], [8.267, 3.135, 21.8], [8.264, 5.663, 21.997], [2.192, 1.988, 16.713], [4.765, 0.613, 19.366], [4.76, 1.89, 23.382], [4.764, 7.136, 23.387], [10.012, 5.988, 23.813], [10.013, 4.55, 22.285], [9.248, 9.854, 14.938], [1.263, 7.135, 23.392], [7.189, 4.602, 19.894], [6.514, 8.432, 23.761], [3.063, 10.115, 20.113], [4.762, 8.388, 21.805], [6.509, 0.743, 23.81], [1.258, 10.086, 18.511], [0.888, 2.846, 13.486], [4.512, 10.247, 11.326], [2.365, 8.516, 14.417], [3.419, 2.416, 15.223], [0.871, 5.17, 14.325], [7.782, 9.19, 17.689], [1.959, 6.215, 16.285], [0.583, 1.46, 15.505], [0.51, 5.62, 18.77], [7.16, 8.157, 15.284], [4.095, 1.82, 17.843], [7.486, 9.632, 13.419], [4.994, 4.408, 19.05], [10.468, 7.525, 15.092], [8.712, 1.108, 16.701], [1.2, 1.67, 18.631], [6.586, 5.847, 14.957], [5.118, 9.366, 16.067]]}, "structure_after_r2SCAN": {"cell_angstrom": [10.5, 10.5, 29.0], "elements": "O O O Si O O Si O O Si Si Si O O Si Si O Si O Si O Si Si Si O O Si O Si O O O Si Si O O Si O O Si O O Si O O O O O O O O O O Si O Si Si O O Si O O O O O O O O Si O O O O O O O Hf Hf Hf Hf Hf Hf O Hf O Hf O O O O Hf O Hf O O O Hf O O Hf O O O O O O Hf Hf O O O O Hf Hf O O O O O O O O O O Hf O O O O O Hf Hf Hf Hf O Hf O Hf O O O O O Hf Sr Sr O O O O Sr O O O O La La O La O La Sr", "tags": "100100001000001110111101111100100010100001000010111100110001100001110101211222212111111212221122221122111111212121212111212221212211222212121221111111111111111111", "positions_angstrom": [[1.827, 5.623, 11.01], [1.394, 6.51, 7.442], [8.62, 4.161, 5.184], [0.704, 6.803, 11.084], [8.257, 10.079, 8.724], [5.277, 7.773, 5.656], [3.845, 8.242, 6.224], [9.301, 0.424, 6.622], [5.41, 8.156, 10.236], [4.896, 7.31, 8.935], [1.675, 0.043, 8.81], [8.517, 4.153, 8.312], [9.757, 8.275, 7.356], [2.667, 0.768, 7.773], [8.283, 9.536, 10.258], [6.754, 2.547, 12.914], [7.27, 3.775, 11.982], [6.628, 7.547, 6.51], [0.881, -0.149, 12.955], [0.813, 9.738, 11.478], [4.113, 1.979, 9.957], [6.716, 7.32, 11.004], [4.367, 3.67, 6.227], [3.443, 5.741, 11.113], [9.795, 9.799, 10.886], [5.358, 1.979, 12.178], [6.998, 4.306, 10.509], [10.19, 6.481, 12.288], [2.022, 5.938, 6.059], [6.277, 7.185, 8.077], [8.034, 7.913, 10.248], [3.202, 4.806, 6.092], [3.911, 0.792, 6.762], [8.727, 9.536, 7.274], [6.352, 3.071, 9.62], [3.847, 7.892, 7.828], [10.14, 5.918, 13.864], [3.892, 2.138, 5.804], [4.679, 3.568, 7.816], [0.535, 7.675, 8.162], [0.061, 2.708, 6.353], [3.956, 6.173, 9.621], [7.195, 4.681, 5.855], [7.486, 8.92, 6.442], [1.434, 8.998, 8.406], [0.747, 5.16, 5.342], [6.78, 7.477, 12.559], [3.81, 9.864, 5.981], [0.096, 7.027, 9.589], [7.119, 10.177, 11.142], [3.747, 6.818, 12.288], [1.413, 8.233, 11.437], [7.202, 4.192, 7.392], [10.064, 4.243, 6.004], [6.332, 5.782, 10.566], [3.736, 7.714, 13.686], [5.148, 2.332, 8.745], [7.341, 6.294, 5.793], [0.371, 0.977, 8.609], [3.992, 2.673, 11.498], [1.905, -0.002, 10.428], [2.702, 7.331, 5.47], [9.688, 4.899, 7.455], [8.979, 2.593, 8.429], [5.714, 4.137, 5.377], [4.327, 6.781, 14.891], [2.693, 2.109, 12.134], [8.41, 4.686, 9.799], [9.943, 1.676, 7.477], [7.889, 1.497, 13.252], [5.21, 1.019, 7.758], [4.12, 4.292, 11.437], [10.0, 0.422, 23.587], [10.38, 9.405, 16.92], [6.4, 9.427, 19.981], [1.251, 2.816, 21.571], [3.004, 4.233, 22.052], [1.251, 1.57, 23.159], [8.257, 6.815, 23.162], [5.305, 2.247, 15.824], [6.503, 4.234, 22.052], [8.344, 9.02, 19.342], [8.659, 5.376, 14.095], [8.8, 5.167, 18.542], [8.314, 6.012, 16.826], [0.868, 9.588, 14.95], [4.629, 9.074, 13.457], [8.262, 8.064, 21.58], [8.746, 0.529, 18.948], [1.253, 5.343, 21.772], [10.004, 9.479, 22.065], [1.254, 8.065, 21.579], [1.223, 3.406, 19.066], [10.436, 9.166, 19.8], [10.007, 8.111, 23.542], [3.002, 8.113, 23.535], [8.252, 1.568, 23.157], [3.001, 2.866, 23.527], [6.209, 1.768, 19.359], [8.111, 2.35, 19.523], [10.002, 2.864, 23.532], [4.752, 0.095, 21.768], [1.727, 7.861, 18.053], [8.674, 3.071, 17.731], [4.675, 9.174, 18.161], [2.859, 6.66, 19.997], [4.438, 7.687, 19.514], [0.927, 7.039, 19.618], [4.754, 5.347, 21.764], [6.523, 0.656, 15.73], [6.5, 2.864, 23.523], [9.855, 3.734, 19.955], [3.0, 9.481, 22.061], [8.813, 7.891, 16.147], [3.007, 5.67, 23.58], [5.585, 3.986, 16.674], [8.254, 0.091, 21.773], [9.161, 7.036, 19.249], [2.051, 3.614, 17.209], [6.174, 3.243, 14.257], [3.002, 0.425, 23.583], [2.308, 10.123, 16.492], [1.25, 0.093, 21.774], [4.75, 2.821, 21.569], [6.502, 9.482, 22.061], [5.393, 6.34, 18.632], [6.504, 5.671, 23.58], [2.871, 3.911, 19.935], [8.258, 2.816, 21.571], [8.255, 5.344, 21.768], [2.259, 1.73, 16.498], [4.791, 0.308, 19.23], [4.751, 1.571, 23.153], [4.755, 6.817, 23.159], [10.003, 5.669, 23.585], [10.004, 4.231, 22.057], [9.266, 9.566, 14.756], [1.254, 6.816, 23.163], [7.183, 4.326, 19.668], [6.505, 8.113, 23.532], [3.014, 9.85, 19.902], [4.753, 8.069, 21.576], [6.5, 0.424, 23.581], [1.331, 9.832, 18.347], [0.682, 2.53, 13.235], [4.434, 10.182, 11.346], [2.288, 8.223, 14.283], [3.531, 2.075, 15.042], [0.813, 4.84, 14.131], [7.815, 9.005, 17.501], [1.96, 5.924, 16.05], [0.599, 1.23, 15.361], [0.485, 5.353, 18.498], [7.132, 7.92, 15.182], [4.173, 1.492, 17.643], [7.332, 9.652, 13.469], [4.957, 4.066, 18.85], [10.43, 7.164, 14.983], [8.827, 0.874, 16.531], [1.221, 1.409, 18.409], [6.58, 5.594, 14.938], [5.073, 9.081, 15.957]]}, "run_times": ["melt and quench of 2 cells with the learned potential PET-MAD, 64 runs (162 atoms): 2,197 to 5,242 s each on 4 vCPUs (AMD EPYC, Intel Xeon).", "r²SCAN relaxation, 128 runs (162 atoms): 117 to 1,333 s each on 16 vCPUs (AMD EPYC, Intel Xeon).", "HSE06 single point, 4 runs (162 atoms): 443 to 691 s each on 16 vCPUs (AMD EPYC)."]}